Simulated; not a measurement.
{"formula": "NH4AsO2", "space_group": "P2_1/c", "property": "Seebeck coefficient against doping and temperature", "of": {"carriers": "holes"}, "method": {"name": "Boltzmann equation at a constant relaxation time, on HSE06's bands with spin–orbit coupling, as our own script fitted them to its levels and r²SCAN's", "program": "The DFT code and BoltzTraP2 26.3.1", "known_error": "In our only tests with gaps over 1 eV in r²SCAN, on three oxides and TiCoSb, whose gaps reach 2.2 eV, it fell short of all 14 measured coefficients, typically by a third. Our checks add no k-points between the lines that a note describes, so a value can occasionally be off by several times what they show, above all where many bands cross near an edge, as in a supercell."}, "notes": ["Each mass is that of one parabolic band with as many holes and the same conductivity or Seebeck coefficient.", "The values without an axis are for grains of all orientations side by side. In so low a symmetry the axes are the conductivity's principal ones, which are found anew at each doping and temperature.", "While one sign of carrier conducts, the coefficient depends on how the relaxation time changes with energy, and not on its length. The second set of values has scattering in proportion to the density of states, which in doped crystals missed measurements by more, nearly always falling short, and sometimes had the wrong sign.", "Doping only moves the Fermi level in the static crystal's bands, which is crude at 10²¹ per cm³. Phonon drag and polarons are left out, and whether the crystal can be so doped or so heated isn't calculated.", "The remaining notes are on the crystal's structure and ground state.", "The gap in r²SCAN+rVV10 is typically 20 to 30% too narrow, by our tests."], "caution": "Some of these results are doubtful; see the notes after them.", "values": {"net_doping_per_cm3": [1e+18, 1e+19, 1e+20, 1e+21], "seebeck_coefficient_microvolt_per_K": {"300 K": [674, 476, 281, 110], "600 K": [750, 552, 354, 161], "900 K": [782, 584, 386, 187]}, "seebeck_coefficient_with_scattering_by_density_of_states_microvolt_per_K": {"300 K": [622, 425, 232, 92], "600 K": [731, 533, 338, 162], "900 K": [783, 585, 387, 198]}, "seebeck_coefficient_by_axis_microvolt_per_K": {"best conducting": {"300 K": [686, 488, 293, 119], "600 K": [760, 562, 364, 169], "900 K": [790, 592, 393, 194]}, "second": {"300 K": [643, 444, 248, 63], "600 K": [699, 501, 302, 103], "900 K": [725, 527, 328, 125]}, "third": {"300 K": [637, 439, 245, 95], "600 K": [732, 533, 337, 154], "900 K": [777, 578, 381, 188]}}, "conductivity_over_relaxation_time_1e18_per_ohm_m_s": {"300 K": [0.012, 0.12, 1.1, 9.6], "600 K": [0.0095, 0.095, 0.94, 8.7], "900 K": [0.0086, 0.086, 0.85, 8.1]}, "conductivity_over_relaxation_time_by_axis_1e18_per_ohm_m_s": {"best conducting": {"300 K": [0.025, 0.25, 2.5, 23], "600 K": [0.023, 0.23, 2.3, 22], "900 K": [0.022, 0.21, 2.1, 21]}, "second": {"300 K": [0.0069, 0.068, 0.65, 4.1], "600 K": [0.004, 0.04, 0.39, 2.9], "900 K": [0.0028, 0.028, 0.27, 2.2]}, "third": {"300 K": [0.0025, 0.024, 0.23, 1.4], "600 K": [0.0016, 0.016, 0.16, 1.3], "900 K": [0.0014, 0.014, 0.13, 1.2]}}, "fermi_level_below_the_valence_band_top_eV": {"300 K": [-0.14, -0.08, -0.02, 0.07], "600 K": [-0.34, -0.22, -0.1, 0.05], "900 K": [-0.55, -0.37, -0.19, 0.01]}, "conductivity_mass_in_electron_masses": {"300 K": [2.4, 2.4, 2.5, 2.9], "600 K": [3.0, 3.0, 3.0, 3.2], "900 K": [3.3, 3.3, 3.3, 3.5]}, "seebeck_mass_in_electron_masses": {"300 K": [4.0, 4.0, 4.1, 4.0], "600 K": [3.6, 3.6, 3.6, 3.4], "900 K": [3.1, 3.1, 3.1, 2.9]}, "highest_power_factor_over_relaxation_time_1e10_W_per_m_K2_s": {"300 K": 13, "600 K": 23, "900 K": 28}, "doping_at_that_power_factor_per_cm3": {"300 K": 5e+20, "600 K": 8e+20, "900 K": 1e+21}, "seebeck_coefficient_at_that_power_factor_microvolt_per_K": {"300 K": 156, "600 K": 177, "900 K": 187}, "gap_of_these_bands_eV": 4.89}, "structure": {"cell": {"a": 5.129, "b": 4.746, "c": 12.138, "beta": 87.51}, "sites": [["N", "4e", 0.2475, 0.2456, 0.4955], ["H", "4e", 0.0922, 0.251, 0.9433], ["H", "4e", 0.2395, 0.063, 0.5438], ["H", "4e", 0.2382, 0.0772, 0.0471], ["H", "4e", 0.422, 0.2502, 0.9493], ["As", "4e", 0.2835, 0.7236, 0.2491], ["O", "4e", 0.2346, 0.7428, 0.6099], ["O", "4e", 0.3823, 0.144, 0.7497]], "relaxed_in": "r²SCAN+rVV10", "starting_structure": "a measured one from the Crystallography Open Database"}, "ground_state": {"method": "r²SCAN+rVV10", "program": "dft", "energy_above_hull_meV_per_atom": 0, "magnetic_order": "none"}, "notes_on_the_results": {"notes": ["The bands are r²SCAN's, corrected by a fit to HSE06's own levels at 36 k-points. Near the edges the fit misses a point that is left out of it by about 1 meV, on average.", "The bands have a gap of 4.89 eV, against a gap of 4.08 eV in r²SCAN with spin–orbit coupling.", "The sums count the calculated bands' states within 1.2 eV of the band edges, with BoltzTraP2's limit on the Fermi function's argument (fd._FD_XMAX) set to 60. For the second set, our script finds the mean squared velocity at each energy in bins of 0.005 meV, on up to eight randomly shifted k-meshes.", "BoltzTraP2 interpolated the bands from 1,435 k-points that symmetry leaves distinct, and misses further points near the edges by about 1 meV. The crystal's lattice planes lie up to 12.1 Å apart, so each k-point near a band edge was put on a line of 16 across the zone, at right angles to those planes. As a check, the sums were repeated with lines of half as many, and with a Fourier series that is smoother from one line to the next, each time with other random shifts. That changes the given tables of Seebeck coefficients and conductivities by 5% or less, with a coefficient's size taken as at least 86 μV/K and at most 500.", "The highest power factor is sought among the dopings of 10¹⁷ to 10²¹ per cm³ that give the coefficient the carriers' own sign, and leave the Fermi level within 0.5 eV of the gap. At 900 K it is still rising at one of those limits.", "The remaining notes are on the crystal's structure and ground state.", "Its volume ends 6% smaller than in the measured structure from which it began. The calculation leaves out thermal and zero-point expansion."]}, "run_times": {"this_property": ["r²SCAN single point (32 atoms, 32 k-points): 10 s on 4 vCPUs (AMD EPYC).", "r²SCAN single point (32 atoms, 128 k-points): 13 s on 16 vCPUs (AMD EPYC).", "r²SCAN single point with band energies, 2 runs (32 atoms, 32 k-points): 7 s (bands at 27 k-points) and 9 s (bands at 84 k-points) on 16 vCPUs (AMD EPYC).", "r²SCAN+SOC single point with band energies, 8 runs (32 atoms, 32 k-points): from 12 s (bands at 8 k-points) to 91 s (bands at 73 k-points) on 16 vCPUs, summing to 4.8 min.", "Gaussian-process model of a hybrid's correction to the bands, 3 runs: 2 to 3 s each on 4 vCPUs (Intel Xeon), summing to 7 s.", "HSE06+SOC single point with band energies, 2 runs (32 atoms, 12 k-points, light settings): 72 s (bands at 18 k-points) and 3.7 min (bands at 12 k-points) on 16 vCPUs.", "r²SCAN+SOC single point with band energies, 10 runs (32 atoms, 32 k-points): from 30 s to 2.4 min (both of those: bands at 104 k-points) on 16 vCPUs (Intel Xeon), summing to 13 min.", "BoltzTraP2, band interpolation and Boltzmann transport, 3 runs (32 atoms, 8 bands): from 15 s (726 irreducible k-points) to 40 s (1,435 irreducible k-points) on 4 vCPUs (Intel Xeon), summing to 83 s.", "Together these used 6.2 vCPU-hours."]}}